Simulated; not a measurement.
{"formula": "Y5Ga2Te", "space_group": "I4/mcm", "property": "magnetic ordering temperature, exchange couplings and magnons", "method": {"name": "r²SCAN linear response, with a classical Monte Carlo", "program": "The DFT code and UppASD 6.0.2"}, "notes": ["These values belong to the calculated collinear order, which may well not be the real one, and another order would have others.", "The spins are turned slightly, with all the electrons free to relax, and the energy is mapped on E = −Σ J e·e over pairs of unit vectors, so a positive J favours parallel spins.", "The Curie–Weiss temperature is much rougher than an ordering temperature, and can have the wrong sign where couplings compete.", "A coupling's neighbours are the number of such pairs that an atom of its first site has, on average.", "An element's sites are numbered as they come in the structure.", "The values leave out spin–orbit coupling.", "The remaining notes are on the crystal's structure and ground state.", "r²SCAN can give a metal moments that are too large, or that the real one lacks, and can choose the wrong order."], "caution": "Some of these results are doubtful; see the notes after them.", "structure": {"cell": {"a": 7.747, "c": 14.178}, "sites": [["Y", "4c", 0, 0, 0], ["Y", "16l", 0.1644, 0.6644, 0.1424], ["Ga", "8h", 0.3718, 0.8718, 0], ["Te", "4a", 0, 0, 0.25]], "relaxed_in": "r²SCAN", "starting_structure": "a calculated one from the Alexandria database"}, "values": {"curie_temperature_K": 320, "mean_field_temperature_K": 411, "curie_weiss_temperature_K": 404, "model_keeps_the_order": true, "magnon_bandwidth_meV": 543, "mean_spins_with_what_they_induce_μB": {"Y1": 0.69, "Y2": 0.59}, "chief_couplings": [{"pair": "Y1–Y2", "distance_Å": 3.53, "neighbours": 8, "J_meV": 12.6}, {"pair": "Y2–Y2", "distance_Å": 3.58, "neighbours": 1, "J_meV": 26.7}, {"pair": "Y2–Y2", "distance_Å": 3.6, "neighbours": 1, "J_meV": 0.7}, {"pair": "Y2–Y2", "distance_Å": 3.97, "neighbours": 2, "J_meV": 3.2}, {"pair": "Y2–Y2", "distance_Å": 4.04, "neighbours": 1, "J_meV": 6.1}, {"pair": "Y2–Y2", "distance_Å": 4.09, "neighbours": 4, "J_meV": 3.0}, {"pair": "Y2–Y2", "distance_Å": 6.03, "neighbours": 2, "J_meV": 5.5}, {"pair": "Y1–Y1", "distance_Å": 7.09, "neighbours": 2, "J_meV": 3.1}]}, "ground_state": {"method": "r²SCAN", "program": "dft", "energy_above_hull_meV_per_atom": 41, "magnetic_order": "ferromagnetic"}, "notes_on_the_results": {"notes": ["In this calculation it is a metal. The moment on Te (0.21 μB) counts as induced, and not as a spin. Induced moments are by Hirshfeld's partitioning.", "All of one atom's couplings add up to: Y1 +149, Y2 +90.1 meV. The model fades them out between 12 and 24 Å, and each sum is of the faded ones, though the chief couplings are given whole. Couplings that aren't listed change these sums markedly.", "In the model this order is stable against every small turn, so no spiral, canting or other order lies lower.", "Moments this small change their size as they turn, which the model leaves out, so the temperatures may be wrong by a factor of two or more.", "The magnons are from linear spin-wave theory without anisotropy, and the stiffness D of ħω = Dq² is 1110 meV Å². That is an exchange stiffness A of 6.3 pJ/m. But the long waves depend too much on distant couplings for that to be given as a value. The higher magnons would be broadened by the electrons' spin flips. The model holds these small moments at a fixed size, so its magnons may be far off.", "The response is on a k-mesh of 245 points, with a smearing of 0.1 eV.", "A metal's distant couplings converge slowly. In our test on 142 metals of up to 16 atoms, by the force theorem, a k-mesh 1.5 times as fine, with the couplings faded out by 36 Å, changed the mean-field temperature by a median 1%. It changed those stiffnesses and magnon speeds that we would give as values by a median 3%, and one in ten by over 14%, and it reversed the order's stability against small turns in 9 of the metals."]}, "run_times": {"this_property": ["r²SCAN single point (16 atoms, 32 k-points, spin-polarised, light settings): 22 s on 4 vCPUs (Intel Xeon).", "r²SCAN single point with exchange couplings (16 atoms, 245 k-points, spin-polarised): 31 min on 16 vCPUs (Intel Xeon).", "UppASD, classical Heisenberg Monte Carlo temperature scan with the model's ground state and spin waves (10 spins and 6,826 couplings per cell, supercells of some thousands of spins): 5.0 min on 4 vCPUs (Intel Xeon).", "Together these used 8.7 vCPU-hours."]}}